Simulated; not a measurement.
{"formula": "Li6PS5I", "space_group": "Cc", "property": "spin–orbit splittings at the band edges", "method": {"name": "r²SCAN with spin–orbit coupling", "program": "dft", "known_error": "In our tests on 11 semiconductors with no atom heavier than tellurium, r²SCAN's split-off energies were typically 5% under the measured ones (in Carrier and Wei, arXiv:cond-mat/0403409), while its gaps are usually too narrow, and its spin splittings have had only one test against measurement (Sakano et al., arXiv:1205.3005)."}, "notes": ["The bands, and so the gap, were made self-consistent with spin–orbit coupling, with no atom moved.", "The remaining notes are on the crystal's structure and ground state.", "The gap in r²SCAN is typically 20 to 30% too narrow, by our tests."], "caution": "Some of these results are doubtful; see the notes after them.", "values": {"r²SCAN_gap_without_the_coupling_eV": 2.72, "r²SCAN_gap_with_the_coupling_eV": 2.63, "valence_top_at": "Γ", "conduction_bottom_at": "Γ", "valence_spin_splitting_meV": 0, "valence_spin_splitting_coefficient_α_eV_Å": "under 0.05", "conduction_spin_splitting_meV": 0, "conduction_spin_splitting_coefficient_α_eV_Å": "under 0.05"}, "measured": ["Measured on Li6PS5I (F-43m): band gap 3.91 eV (powder, UV-vis diffuse reflectance)."], "structure": {"cell": {"a": 12.497, "b": 7.227, "c": 12.294, "beta": 109.38}, "sites": [["Li", "4a", 0.0223, -0.0108, 0.001], ["Li", "4a", 0, 0.4906, 0.5], ["Li", "4a", 0.194, 0.0618, 0.2673], ["Li", "4a", 0.1922, 0.4533, 0.2646], ["Li", "4a", 0.2048, 0.3162, 0.0106], ["Li", "4a", 0.4194, 0.2504, 0.6729], ["P", "4a", 0.4572, 0.2546, 0.2397], ["S", "4a", 0.0841, 0.2554, 0.1168], ["S", "4a", 0.1314, 0.2433, 0.8025], ["S", "4a", 0.3973, 0.0197, 0.2933], ["S", "4a", 0.3981, 0.4864, 0.2972], ["S", "4a", 0.405, 0.2591, 0.063], ["I", "4a", 0.2015, 0.266, 0.4827]], "relaxed_in": "r²SCAN", "starting_structure": "a calculated one from the Materials Project"}, "ground_state": {"method": "r²SCAN", "program": "dft", "energy_above_hull_meV_per_atom": 0, "magnetic_order": "none"}, "notes_on_the_results": {"notes": ["Without the coupling, the valence edge at Γ has three levels within 61 meV. With it, the second pair of levels there lies 45 meV lower than the first, and the third 186 meV lower. The closest fit to one threefold level has a split-off energy of 157 meV. That doesn't count as a value, since without the coupling another level lies only 56 meV beyond them, and may be among those pairs.", "Without the coupling, the conduction edge isn't a threefold level that lies clear of the other bands, so it gets no split-off energy.", "Spins at the valence edge: the band's two branches lie within 1 meV of each other. Near Γ they have no splitting that is linear in k, or one with a coefficient under 0.05 eV Å. The fit gives about 0.036, which is too small to be resolved here.", "Spins at the conduction edge: the band's two branches lie within 1 meV of each other. Near Γ they have no splitting that is linear in k, or one with a coefficient under 0.05 eV Å.", "The remaining notes are on the crystal's structure and ground state.", "The competing phase LiI in space group P6_3mc has its ions in tetrahedra, and isn't the usual form, which is rock salt.", "Learned potentials relaxed some other structures of this formula and put them higher, and DFT didn't calculate them, so one may still be lower."]}, "run_times": {"this_property": ["r²SCAN+SOC single point with band energies (26 atoms, 24 k-points, with a search for the band edges over many further k-points): 1.7 min on 16 vCPUs (AMD EPYC)."]}}